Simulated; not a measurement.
{"title": "CH₃* → CH₃(g), at a surface P atom on otherwise H-covered InP(001)-2×2", "sort": "desorption of a radical", "process": "epitaxy on InP from the vapour, or its doping, pretreatment or contamination", "equation": "CH₃* → CH₃(g)", "surface": "H-covered InP(001)-2×2: rows of P dimers. One atom of each dimer bears H, except at the reacting site. The site is opposite ends of two neighbouring dimers (P and P), of which the first bears CH₃ and the second H. The step takes place at the first of those two atoms. In the equation, * marks a group on the surface.", "series": [{"series": "desorption of a radical, as the reaction changes (crystal: InP; face: (001)-2×2; cover of the other sites: H; other atom's group: H; at a surface P atom)", "what_changes": "the reaction", "here": "CH₃* → CH₃(g)"}, {"series": "desorption of a radical, as the crystal changes (reaction: CH₃* → CH₃(g); face: (001)-2×2; cover of the other sites: H; other atom's group: H; at a surface P atom)", "what_changes": "the crystal", "here": "InP"}], "method": {"slab": "The slab has 7 atomic layers, and was built at the bulk's r²SCAN+rVV10 lattice constants. Its lowest two layers are held, as is the underside's ending of H on three dangling bonds in four. The top's reconstruction and cover were chosen, and weren't tested against others. For this record DFT relaxed all but the 28 held atoms of the slab's 75 (In₂₄P₃₂CH₁₈), in a periodic cell of 11.77 by 11.77 Å at 90° (1.39 nm²) that is 25 Å high.", "dft": "Plane-wave PAW DFT in our DFT code, with a cutoff of 510 eV (around which the plane waves fade out), a 2×2 mesh of k-points shifted from Γ by 0.5 and 0.5 of a step, Gaussian smearing of 0.02 eV and a dipole correction. Each gas is one molecule in a box, at the same cutoff. Structures were converged on r²SCAN+rVV10's own forces, to 0.03 eV/Å unless a doubt says otherwise, by our optimiser, in which a learned potential only chooses the next point. Each energy is then a single point with a search for lower electronic states, magnetic ones included. The values in HSE06-D3(BJ), rev-vdW-DF2, RPBE and ωB97M-V are such single points on r²SCAN+rVV10's structures, and not those methods' own minima or saddles. RPBE has no dispersion term, so can put a state that dispersion binds, as it does a large adsorbed molecule, far too high.", "search": "Where a state's sites or forms were searched, that was done with the potential PET-MAD (PET-MAD-S 1.6, learned from r²SCAN without spin), with D3(BJ) added. DFT relaxed the lowest few, and its lowest is given, passing over any that were seen to have split or swapped atoms. A lower form may exist."}, "known_errors": ["Too few measurements were found to check this sort of step. Against the measured barrier to methyl's desorption from GaAs(001), whose face and coverage needn't be ours, r²SCAN+rVV10 was 0.37 eV too low (19% of its size). On the same structures the error was 0.26 eV (13%) in HSE06-D3(BJ), 0.36 eV (18%) in rev-vdW-DF2, 0.74 eV (38%) in RPBE.", "On our structures, mostly of non-metals, VASP's single points repeated 133 of r²SCAN+rVV10's barriers to 0.008 eV on average (1% of their mean size), and 159 reaction energies to 0.012 eV (1%). A finer k-mesh moved such values by under 0.01 eV on average (under 1%), and by 0.17 eV at most.", "Energies are electronic ones, extrapolated to no smearing, with no zero-point, thermal or entropy terms and no spin–orbit coupling. They hold for this slab and coverage, and the slab's size wasn't varied for this case."], "values": [{"quantity": "desorption energy", "definition": "The energy that it takes to break the P–C bond and carry the radical to the gas, with the surface relaxed before and after. No path between the two was calculated.", "eV": {"r²SCAN+rVV10": 2.96, "HSE06-D3(BJ)": 3.21, "rev-vdW-DF2": 3.07, "RPBE": 2.71}, "agreement": "The slab's 3 methods with dispersion agree on the sign, and span 0.25 eV, or 8% of r²SCAN+rVV10's value. RPBE, without dispersion, has the same sign as r²SCAN+rVV10."}], "states": {"about": "All of these are r²SCAN+rVV10's, unless a key names another method. An atom's number is its place in the cell, and a bonded neighbour is any atom within about 1.3 times the sum of the covalent radii, which at a saddle can be a mere contact. Bader's charges are left out where their basins were doubtful, and on a slab with covalent bonds between like atoms, where their signs can mislead. Löwdin's are on another scale, and are too positive by the electrons that their orbitals miss, as their mean shows. Atoms' moments are Hirshfeld's. A slab's gap and edges are those of the whole thin slab at its k-points, surface states and underside included, so they aren't the material's own. Those points omit Γ, so they can overstate even the slab's gap, and serve only to compare states. Where a molecule has no bound empty level, its LUMO is a state of its box. The dipole is the whole cell's, and is positive where its positive end is on top.", "each": [{"state": "the surface before", "formula": "In₂₄P₃₂CH₁₈", "forms_relaxed_by_dft": 2, "bonded_neighbours_Å": {"P4": "C72 1.84, P5 2.24, In14 2.63, In12 2.63", "C72": "H74 1.09, H75 1.09, H73 1.09, P4 1.84"}, "loewdin_charges_e": {"P4": 0.28, "C72": -0.62, "mean of all atoms": 0.03}, "gap_eV": {"r²SCAN+rVV10": 1.46, "HSE06-D3(BJ)": 1.91}, "band_edges_from_the_vacuum_eV": {"r²SCAN+rVV10": {"highest_filled": -4.9, "lowest_empty": -3.43}, "HSE06-D3(BJ)": {"highest_filled": -5.15, "lowest_empty": -3.25}}, "dipole_e_Å": -0.08, "positions_Å": "P4 6.67 5.20 15.50; P5 5.11 6.77 15.81; In12 5.70 3.07 14.29; In14 8.78 6.18 14.28; C72 7.13 4.76 17.23; H73 7.90 3.99 17.21; H74 7.52 5.64 17.75; H75 6.26 4.38 17.77"}, {"state": "the surface after", "formula": "In₂₄P₃₂H₁₅", "forms_relaxed_by_dft": 2, "bonded_neighbours_Å": {"P4": "P5 2.14, In14 2.61, In12 2.61"}, "loewdin_charges_e": {"P4": -0.06, "mean of all atoms": 0.03}, "moments_muB": {"cell": 1.0, "P4": 0.46, "P5": 0.21}, "gap_eV": {"r²SCAN+rVV10": 0.65, "HSE06-D3(BJ)": 1.09}, "band_edges_from_the_vacuum_eV": {"r²SCAN+rVV10": {"highest_filled": -5.1, "lowest_empty": -4.44}, "HSE06-D3(BJ)": {"highest_filled": -5.34, "lowest_empty": -4.24}}, "dipole_e_Å": -0.27, "positions_Å": "P4 6.67 5.19 15.47; P5 5.17 6.70 15.67; In12 5.70 3.07 14.32; In14 8.79 6.18 14.31"}, {"state": "CH₃ in the gas", "formula": "CH₃", "bonded_neighbours_Å": {"C1": "H4 1.08, H3 1.08, H2 1.08"}, "loewdin_charges_e": {"C1": -0.48, "mean of all atoms": 0.04}, "moments_muB": {"molecule": 1.0, "C1": 0.82}, "homo_lumo_gap_eV": {"r²SCAN+rVV10": 3.84, "HSE06-D3(BJ)": 4.4}}]}, "run_times": ["relaxations with the learned potential PET-MAD and D3(BJ), 2 runs (71 to 75 atoms): 22 to 25 s each on 8 vCPUs (Intel Xeon).", "r²SCAN+rVV10 relaxation in our DFT code, with the learned potential PET-MAD choosing the steps, 4 runs (71 to 75 atoms): 60 to 616 s each on 16 vCPUs (AMD EPYC, Intel Xeon).", "r²SCAN+rVV10 single point in our DFT code, with a search for lower electronic states, 4 runs (71 to 75 atoms): 92 to 618 s each on 16 vCPUs (AMD EPYC, Intel Xeon).", "rev-vdW-DF2 single point in our DFT code, with a search for lower electronic states, 2 runs (71 to 75 atoms): 54 to 210 s each on 16 vCPUs (AMD EPYC, Intel Xeon).", "RPBE single point in our DFT code, with a search for lower electronic states, 2 runs (71 to 75 atoms): 42 to 113 s each on 16 vCPUs (AMD EPYC, Intel Xeon).", "HSE06-D3(BJ) single point in our DFT code, with a search for lower electronic states (75 atoms): 21 s on one H100.", "ωB97M-V single point in our DFT code, with a search for lower electronic states (75 atoms): 52 s on one H100.", "HSE06-D3(BJ) single point in our DFT code, with a search for lower electronic states (71 atoms): 404 s on 16 vCPUs (AMD EPYC).", "r²SCAN+rVV10 relaxation of a molecule in our DFT code, with the learned potential PET-MAD choosing the steps (4 atoms): 38 s on 8 vCPUs (AMD EPYC).", "r²SCAN+rVV10 single point of a molecule in our DFT code, with a search for lower electronic states (4 atoms): 19 s on 8 vCPUs (AMD EPYC).", "rev-vdW-DF2 single point of a molecule in our DFT code, with a search for lower electronic states (4 atoms): 12 s on 8 vCPUs (AMD EPYC).", "RPBE single point of a molecule in our DFT code, with a search for lower electronic states (4 atoms): 8 s on 8 vCPUs (AMD EPYC).", "HSE06-D3(BJ) single point of a molecule in our DFT code, with a search for lower electronic states (4 atoms): 12 s on 8 vCPUs (AMD EPYC).", "ωB97M-V single point of a molecule in our DFT code, with a search for lower electronic states (4 atoms): 27 s on 8 vCPUs (AMD EPYC)."]}